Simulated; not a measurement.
{"formula": "Ba2Tb2Cu2Ti2O11", "space_group": "P4/mmm", "property": "electronic permittivity and Born charges", "method": {"name": "HSE06 perturbation theory, with the ions held, on the structure from r²SCAN", "program": "our DFT code", "known_error": "In our tests of HSE06 on 15 magnetic insulators, beside four in which it gave no value or didn't finish, the electronic permittivity was typically 6% from the measured one, and no crystal's mean error was much over 10%, except in two compounds of Eu, whose values were 20 and 51% too high, but no tested crystal had 4f in the core."}, "notes": ["The remaining notes are on the crystal's structure and ground state.", "Tb is calculated as trivalent, with its 4f electrons held in the core, so their moment and levels are left out. Its PAW file is pslibrary's, regenerated with an added f projector that was set by agreement with VASP.", "Tb's filled 4f level can really lie above the anions' bands, and narrow the gap greatly.", "r²SCAN can choose the wrong magnetic order, or give one to a crystal that really has none."], "caution": "The crystal's structure or ground state is in some doubt; see the notes after the results.", "structure": {"cell": {"a": 3.873, "c": 15.694}, "sites": [["Ba", "2g", 0, 0, 0.2683], ["Tb", "1a", 0, 0, 0], ["Tb", "1b", 0, 0, 0.5], ["Cu", "2h", 0.5, 0.5, 0.3984], ["Ti", "2h", 0.5, 0.5, 0.125], ["O", "1c", 0.5, 0.5, 0], ["O", "2h", 0.5, 0.5, 0.2432], ["O", "4i", 0, 0.5, 0.1103], ["O", "4i", 0, 0.5, 0.4083]], "relaxed_in": "r²SCAN", "starting_structure": "a calculated one from the Materials Project"}, "values": {"electronic_permittivity": null, "refractive_index": null, "principal_refractive_indices": null, "birefringence": null, "reflectance_below_the_gap": null, "electronic_polarisability_Å3_per_formula_unit": null, "electronic_permittivity_tensor": null, "born_charges_e": null}, "ground_state": {"method": "r²SCAN", "program": "our DFT code", "energy_above_hull_meV_per_atom": 38, "magnetic_order_without_4f_moments": "antiferromagnetic"}, "notes_on_the_results": {"notes": ["No permittivity is given. In HSE06 the crystal doesn't keep its magnetic order.", "The remaining notes are on the crystal's structure and ground state.", "Without a U, the gap in r²SCAN of a compound with moments on an open d shell can be several times too narrow."]}, "run_times": {"this_property": ["Our DFT code, HSE06 single point (38 atoms, 16 k-points, spin-polarised): 9.6 min on 16 vCPUs (AMD EPYC)."]}}